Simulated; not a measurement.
{"property": "core-level binding energies and their shifts (XPS)", "surface": "α-cristobalite SiO₂(101) with 4.9 single silanols per nm²", "species": "What this step leaves on the surface.", "step": "Ligand swap with a co-reactant, on α-cristobalite SiO₂(101) with 4.9 single silanols per nm²: first SbCl₃ binds at O–H and loses Cl as HCl; and in this step Te(SiMe₃)₂ binds to the grafted group, whose Cl leaves with one SiMe₃", "equation": "O–SbCl₂* + Te(SiMe₃)₂ → O–SbCl(Te(SiMe₃))* + SiMe₃Cl", "notation": "A star marks what is bound to the surface. The atoms before a grafted atom count the surface's hydrogens that its ligands have taken, and it may be bonded to more. SiMe₃ is trimethylsilyl.", "molecules": ["SbCl₃, antimony trichloride", "Te(SiMe₃)₂, bis(trimethylsilyl)tellurium"], "structure_from": "r²SCAN+rVV10 in our DFT code relaxed it, after a search with a learned potential. In that functional the step's energy is -0.79 eV, where a negative one is downhill. That doesn't show that the step occurs, and the product may have lower forms.", "series": ["Core levels after a step on α-cristobalite SiO₂(101) with 4.9 single silanols per nm²: first MCl₃ binds at O–H and loses Cl as HCl; and in this step Te(SiMe₃)₂ binds to the grafted group, whose Cl leaves with one SiMe₃, changing the central atom M", "Core levels after a step on α-cristobalite SiO₂(101) with 4.9 single silanols per nm²: first SbL₃ binds at O–H and loses L as HL; and in this step Te(SiMe₃)₂ binds to the grafted group, whose L leaves with one SiMe₃, changing the ligand L", "Core levels after a step on α-cristobalite SiO₂(101) with 4.9 single silanols per nm²: first SbCl₃ binds at O–H and loses Cl as HCl; and in this step a molecule binds to the grafted group, whose Cl leaves with one SiMe₃, changing the molecule"], "slab": "The slab was cut from the bulk crystal, with two sheets of tetrahedra. Its lowest layers are held at the bulk's places, and their cut bonds are capped with H. Its top was annealed with the learned potential PET-MAD-S 1.6, and r²SCAN+rVV10 then chose among several forms. Here its cell has 64 O, 33 Si, 24 H, Sb, Cl, Te and 3 C in all, on 1.63 nm², which makes 0.61 of the added species per nm².", "definition": "A binding energy is the energy that takes one electron out of that atom's core shell, with the other electrons relaxed and the nuclei held, as in the main line of an X-ray photoelectron spectrum (XPS). It counts from the clean face's vacuum level, with the substrate's own lines held where they are on the clean face, as spectra are aligned in practice. A measured spectrum counts from the sample's Fermi level, and so lies several eV lower, so it's the distances between the lines here, the substrate's included, that compare with one. A shift is this line less the other, so that a positive one is a higher binding energy. Its initial-state part is the change in the depth of the shell's Kohn–Sham level without a hole, and its final-state part is the rest, which is negative where the hole is better screened. Satellites, multiplets and vibrations are left out.", "method": "Plane-wave PAW DFT in VASP 6.6.1, in r²SCAN, HSE06 and PBEsol, all on that one structure, with a cutoff of 450 eV, real-space projectors, Gaussian smearing of 0.05 eV, the Γ point, and the Coulomb kernel cut off across the vacuum. The PAW files are O, Si_GW, H, Sb_d_GW, Cl_GW, Te and C. Each energy is the difference of two self-consistent total energies, with and without the hole (ΔSCF). The hole is spherical and has no spin, and the rest of the core is frozen. The runs have no spin. The electron leaves the slab. Our own classical correction turns the thin slab, with a hole in every cell, into a thick solid with one hole. It treats the hole as a charge in a layered dielectric (after Komsa and Pasquarello, Phys. Rev. Lett. 110, 095505, 2013), whose permittivity is the slab's own answer to a field in r²SCAN. With a hole the bands' fillings are held, with few or no empty bands, so VASP's warnings of too few bands and of their order are expected. The energy is minimised until a step gains under 3 meV, or for at most 16 steps (twice, if those still gain over 30), in PBEsol from the ground state's orbitals, and then in each other functional from the last one's. That aims at the state which grows out of the ground state, though where the hole pulls an empty level down, electrons can drift into it. Charges are Bader's, from critic2, and count the hole's own. They're only a rough guide to a shift, since a hole makes its atom's basin swell, and the border between two atoms of one element moves easily. So a species' gain of Bader electrons overstates what the hole draws from the slab, most of all where its atom is bonded to the surface. A bond here is a distance within about 0.4 Å of the sum of two covalent radii. For H that is 0.3 Å, so a line's fragment may be named without an H that bridges to the surface.", "scale": "The calculation gives only differences, so each functional is made to match one measured line of each element, which no shift depends on: Sb 3d5/2 at 528.2 eV from the Fermi level in antimony (as given by the X-Ray Data Booklet), with HSE06 made to match r²SCAN on SbH3 gas instead; Si 2p3/2 at 107.1 eV in SiH4 gas (our estimate from the 107.3 eV that Ozaki et al., 2016 give for Si 2p, which we take for the doublet's centre); Te 3d5/2 at 572.62 eV from the Fermi level in NiTe₂ (as given by Shelke et al., 2025), with HSE06 made to match r²SCAN on TeEt2 gas instead; Cl 2p3/2 at 207.39 eV in HCl gas (as given by Beach, 1985); C 1s at 290.84 eV in CH4 gas (as given by Wang and Chong, 2025); O 1s at 539.9 eV in H2O gas (as given by Ozaki et al., 2016). ", "known_errors": "Our lab check was on OH, water and small molecules on oxides, half of them on TiO₂. r²SCAN missed 14 measured shifts between two lines of one element in one sample by 0.30 eV on average, or 11% of their mean size (HSE06 by 0.31 eV and PBEsol by 0.29 eV), and by 1.1 at most, and had the right sign in 14 of the 14 of 0.2 eV or more. It missed 4 distances between lines of unlike elements by 0.34 eV on average, or 0.16% (HSE06 by 0.26 eV and PBEsol by 0.53 eV), and by 0.5 at most. That met our own marks. It had no case like this one, with such a species on this sort of substrate, so these values' errors may be larger. The scale of Sb and Te is set in a metallic crystal, and carries over to other materials less well. On such scales r²SCAN's binding energies of gases were off from measurements by -0.1 to +0.1 eV for Sn, -1.2 to -0.3 eV for Ti, -1.1 to -0.3 eV for Cr, +0.3 to +0.4 eV for Fe and +0.2 to +0.9 eV for Co (at most 0.3%), and no other element was tested. A distance between such a line and another element's has that error too, and shifts between like compounds should be surer. On the molecules by which we chose the PAW files, r²SCAN's shifts differed on average from those of all-electron PySCF, whose whole core relaxes, by 0.01 eV for Sb (0%; 3 molecules; 0.03 eV in the final-state part alone), 0.18 eV for Si (7%; 6 molecules; 0.11 eV in the final-state part alone), 0.27 eV for Te (5%; 3 molecules; 0.68 eV in the final-state part alone), 0.09 eV for Cl (3%; 7 molecules; 0.03 eV in the final-state part alone), 0.05 eV for C (1%; 10 molecules; 0.03 eV in the final-state part alone) and 0.03 eV for O (2%; 8 molecules; 0.05 eV in the final-state part alone). In tests on a few insulators and semiconductors, a line moved by 0.03 eV on average and 0.16 at most with the holes twice as far apart, at the same coverage (21 holes, in PBEsol); by 0.03 eV on average and 0.10 at most with a thicker slab (9 holes, in PBEsol); by 0.01 eV on average and 0.08 at most with a finer k-mesh (15 holes, in PBEsol); by 0.03 eV on average and 0.13 at most with a cutoff of 600 eV and exact projectors (9 holes, in r²SCAN). Between our thin slabs of one compound, the distance of the substrate's own lines from each other varies by up to about 0.4 eV (0.7 in SrTiO₃). No shift of a surface species from a free molecule was checked against measurements, and such a one also has the error of the face's vacuum level. The lines are for this coverage, and include the field of the species in the other cells. In three PBEsol tests outside metals, a quarter of the coverage moved a line by 0.14 to 0.37 eV, or 14 to 27% of the species' change to the vacuum level. A line also depends on its structure: bonds 0.02 Å shorter moved one molecule's Hf 4f by 0.22 eV.", "substrate": {"about": "Its own lines are of a hole on one atom near the clean slab's middle, which is only 4 Å under its outermost atoms, moved by their initial-state shifts to the mean of that element's atoms there.", "binding_energy_eV": {"Si 2p3/2": {"r²SCAN": 108.64, "HSE06": 108.69, "PBEsol": 108.4}, "O 1s": {"r²SCAN": 537.97, "HSE06": 537.95, "PBEsol": 537.94}}, "electronic_permittivity_in_the_slab's_middle_in_r²SCAN": 2.2, "change_of_the_vacuum_level_from_the_clean_face's_in_r²SCAN_eV": -0.1}, "lines": [{"line": "Sb 3d5/2", "atom": "Sb1", "which_is": "Sb in C3H9ClSbSiTe, bonded to Cl and Te, and to O of the surface", "atoms_like_it_with_itself": 1, "bond_lengths_ang": {"Cl": [2.39], "Te": [2.8], "surface O": [1.95]}, "height_over_the_clean_face's_outermost_heavy_atom_ang": 1.3, "doubt": "Its energy was slow to settle, probably as electrons drifted into a level that the hole pulls down. So every functional's value may include some or all of that transfer, and a measured line may be split, or lie higher. ", "binding_energy_eV": {"r²SCAN": 535.75, "HSE06": 535.88, "PBEsol": 535.68}, "in_r²SCAN": {"bader_charge_without_and_with_the_hole_e": [1.51, 1.6], "species'_gain_of_bader_electrons_with_the_hole": 0.22, "correction_for_the_hole's_images_already_included_eV": 2.22}}, {"line": "Si 2p3/2", "atom": "Si2", "which_is": "Si in C3H9ClSbSiTe, bonded to 3 C and Te", "atoms_like_it_with_itself": 1, "bond_lengths_ang": {"C": [1.86, 1.86, 1.87], "Te": [2.56]}, "height_over_the_clean_face's_outermost_heavy_atom_ang": 2.7, "doubt": "Its energy was slow to settle, probably as electrons drifted into a level that the hole pulls down. So every functional's value may include some or all of that transfer, and a measured line may be split, or lie higher. ", "binding_energy_eV": {"r²SCAN": 105.78, "HSE06": 105.82, "PBEsol": 105.83}, "shifts": [{"from": "the substrate's own line", "eV": {"r²SCAN": -2.86, "HSE06": -2.87, "PBEsol": -2.57}, "initial-state_part_in_r²SCAN_eV": -1.92, "final-state_part_in_r²SCAN_eV": -0.94}, {"from": "free Te(SiMe3)2's Si bonded to 3 C and Te", "eV": {"r²SCAN": -0.12, "HSE06": -0.11, "PBEsol": -0.09}, "initial-state_part_in_r²SCAN_eV": 0.42, "final-state_part_in_r²SCAN_eV": -0.54}], "in_r²SCAN": {"bader_charge_without_and_with_the_hole_e": [2.52, 1.36], "species'_gain_of_bader_electrons_with_the_hole": 0.09, "correction_for_the_hole's_images_already_included_eV": 2.3}}, {"line": "Te 3d5/2", "atom": "Te3", "which_is": "Te in C3H9ClSbSiTe, bonded to Si and Sb", "atoms_like_it_with_itself": 1, "bond_lengths_ang": {"Si": [2.56], "Sb": [2.8]}, "height_over_the_clean_face's_outermost_heavy_atom_ang": 2.4, "doubt": "Its energy was slow to settle, probably as electrons drifted into a level that the hole pulls down. So every functional's value may include some or all of that transfer, and a measured line may be split, or lie higher. ", "binding_energy_eV": {"r²SCAN": 578.47, "HSE06": 578.51, "PBEsol": 578.34}, "shifts": [{"from": "free Te(SiMe3)2's Te bonded to 2 Si", "eV": {"r²SCAN": 0.03, "HSE06": 0.04, "PBEsol": 0.05}, "initial-state_part_in_r²SCAN_eV": 0.89, "final-state_part_in_r²SCAN_eV": -0.86}], "in_r²SCAN": {"bader_charge_without_and_with_the_hole_e": [-0.7, -0.42], "species'_gain_of_bader_electrons_with_the_hole": 0.15, "correction_for_the_hole's_images_already_included_eV": 2.25}}, {"line": "Cl 2p3/2", "atom": "Cl4", "which_is": "Cl in C3H9ClSbSiTe, bonded to Sb", "atoms_like_it_with_itself": 1, "bond_lengths_ang": {"Sb": [2.39]}, "height_over_the_clean_face's_outermost_heavy_atom_ang": 2.3, "doubt": "Its energy was slow to settle, probably as electrons drifted into a level that the hole pulls down. So every functional's value may include some or all of that transfer, and a measured line may be split, or lie higher. ", "binding_energy_eV": {"r²SCAN": 204.28, "HSE06": 204.28, "PBEsol": 204.32}, "in_r²SCAN": {"bader_charge_without_and_with_the_hole_e": [-0.59, 0.07], "species'_gain_of_bader_electrons_with_the_hole": 0.14, "correction_for_the_hole's_images_already_included_eV": 2.25}}, {"line": "C 1s", "atom": "C5", "which_is": "C in C3H9ClSbSiTe, bonded to 3 H and Si", "atoms_like_it_with_itself": 3, "bond_lengths_ang": {"H": [1.09, 1.09, 1.09], "Si": [1.86]}, "height_over_the_clean_face's_outermost_heavy_atom_ang": 4.3, "doubt": "Its energy was slow to settle, probably as electrons drifted into a level that the hole pulls down. So every functional's value may include some or all of that transfer, and a measured line may be split, or lie higher. ", "binding_energy_eV": {"r²SCAN": 289.43, "HSE06": 289.45, "PBEsol": 289.5}, "shifts": [{"from": "free Te(SiMe3)2's C bonded to 3 H and Si", "eV": {"r²SCAN": -0.33, "HSE06": -0.32, "PBEsol": -0.31}, "initial-state_part_in_r²SCAN_eV": 0.18, "final-state_part_in_r²SCAN_eV": -0.51}], "in_r²SCAN": {"bader_charge_without_and_with_the_hole_e": [-0.76, -1.41], "species'_gain_of_bader_electrons_with_the_hole": 0.09, "range_of_the_like_atoms'_initial-state_shifts_from_this_one_eV": [-0.06, 0.08], "correction_for_the_hole's_images_already_included_eV": 2.42}}, {"line": "O 1s", "atom": "O6", "which_is": "surface O bonded to Si, and to Sb of the species", "atoms_like_it_with_itself": 1, "bond_lengths_ang": {"Si": [1.6], "species Sb": [1.95]}, "height_over_the_clean_face's_outermost_heavy_atom_ang": -0.3, "doubt": "Its energy was slow to settle, probably as electrons drifted into a level that the hole pulls down. So every functional's value may include some or all of that transfer, and a measured line may be split, or lie higher. ", "binding_energy_eV": {"r²SCAN": 536.67, "HSE06": 536.63, "PBEsol": 536.71}, "shifts": [{"from": "the substrate's own line", "eV": {"r²SCAN": -1.3, "HSE06": -1.33, "PBEsol": -1.23}, "initial-state_part_in_r²SCAN_eV": -0.44, "final-state_part_in_r²SCAN_eV": -0.86}], "in_r²SCAN": {"bader_charge_without_and_with_the_hole_e": [-1.48, -0.86], "correction_for_the_hole's_images_already_included_eV": 2.13}}], "agreement_of_the_functionals": {"shifts_whose_sign_they_agree_on": 3, "shifts_whose_sign_they_disagree_on": 0, "other_shifts_within_0.1_eV_of_zero_in_one_or_more": 2, "their_mean_span": "0.09 eV, or 10% of the shifts' mean size"}, "clean_face's_top_atoms'_binding_energies_in_r²SCAN_eV": ["O bonded to H and Si, 0.3 Å deep: 538.52", "Si bonded to 4 O, 1.4 Å deep: 108.74", "O bonded to 2 Si, 1.3 Å deep: 538.13", "Si bonded to 4 O, 1.8 Å deep: 108.64", "O bonded to 2 Si, 1.9 Å deep: 538.04", "Si bonded to 4 O, 2.3 Å deep: 108.73", "O bonded to 2 Si, 2.9 Å deep: 537.98", "Si bonded to 4 O, 2.9 Å deep: 108.63"], "structure": {"about": "In Å, with z along the outward normal. The atoms with lines are numbered, and the rest of the species and the slab's nearest atoms follow.", "cell_ang": [[12.857, 0.0, 0.0], [-2.052, 12.692, 0.0], [0.0, 0.0, 24.0]], "atoms": ["Sb1 0.00 0.00 0.00", "Si2 -3.28 -2.12 1.40", "Te3 -2.53 0.32 1.16", "Cl4 0.64 -2.06 1.02", "C5 -2.59 -2.73 3.02", "O6 -0.71 -0.88 -1.60", "C -5.14 -1.97 1.47", "C -2.74 -3.21 -0.01", "H -2.90 -2.09 3.85", "H -1.50 -2.76 3.00", "H -2.96 -3.74 3.22", "H -5.55 -1.61 0.53", "H -5.58 -2.96 1.66", "H -5.47 -1.31 2.28", "H -1.66 -3.24 -0.11", "H -3.09 -4.22 0.20", "H -3.18 -2.89 -0.95", "Si -0.79 -1.53 -3.05", "O -4.81 -2.12 -2.59", "O -0.25 -0.46 -4.15", "O -2.31 -1.98 -3.42", "O 0.09 -2.88 -3.15", "H -4.04 1.59 -0.81", "O -6.41 -3.83 -1.25", "O -0.89 2.64 -1.18", "O -2.71 -6.90 -1.21", "Si -3.77 -1.34 -3.57", "H -1.82 2.48 -0.98", "H 2.85 -1.59 -1.15", "O 2.85 -0.63 -1.20", "O -1.07 -5.23 -2.57", "O -3.68 -5.37 -3.02", "H -6.09 -4.74 -1.14", "O 1.73 0.92 -3.00", "Si 0.56 0.94 -4.12", "Si -6.09 -3.11 -2.67", "O -3.64 0.22 -3.17", "Si -2.35 -6.21 -2.65"]}, "run_times": ["the ground state of a slab in VASP, in PBEsol and then r²SCAN and then HSE06, with its answer to a field (127 atoms): 3,644 s on 16 vCPUs (AMD EPYC).", "a core hole of a slab in VASP, in PBEsol and then r²SCAN and then HSE06, 6 runs (127 atoms): 1,805 to 2,012 s each on 16 vCPUs (AMD EPYC, Intel Xeon)."]}